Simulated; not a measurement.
{"formula": "BaCuAsF", "space_group": "P4/nmm", "property": "band gap", "method": {"name": "HSE06, without phonons or spin–orbit coupling", "program": "dft", "known_error": "In our tests HSE06 closed several narrow gaps, of up to 0.3 eV, and an optical one of 0.75 eV. A zero can also be false where the real crystal has a lower symmetry."}, "notes": ["The calculation keeps the crystal's symmetry, so it could miss a gap that needs orbitals or charges to order, or atoms to pair."], "structure": {"origin_choice": 2, "cell": {"a": 4.256, "c": 9.018}, "sites": [["Ba", "2c", 0.25, 0.25, 0.3273], ["Cu", "2a", 0.75, 0.25, 0], ["As", "2c", 0.25, 0.25, 0.8659], ["F", "2b", 0.75, 0.25, 0.5]], "relaxed_in": "r²SCAN", "starting_structure": "a calculated one, made by putting other elements into a structure from the Materials Project or the Crystallography Open Database and relaxing it with the learned potential PET-OMat"}, "values": {"band_gap_eV": 0.0}, "ground_state": {"method": "r²SCAN", "program": "dft", "energy_above_hull_meV_per_atom": 11, "band_gap_eV": 0.0, "magnetic_order": "none"}, "run_times": {"this_property": ["HSE06 single point with band energies (8 atoms, 147 k-points, bands at 9 k-points): 92 s on 16 vCPUs (AMD EPYC).", "HSE06 single point (8 atoms, 147 k-points): 26 s on 16 vCPUs (AMD EPYC).", "Together these used 31 vCPU-minutes."]}}